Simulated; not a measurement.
{"formula": "Fe3PdAl4", "space_group": "P2/m", "property": "plasma frequency and Fermi velocity", "method": {"name": "r²SCAN", "program": "The DFT code and BoltzTraP2 26.3.1", "known_error": "In our tests on 28 metals, its plasma frequencies missed the measured ones by 13% in the median and were mostly too high, most of all in the magnets Fe and FeSn, at 1.7 and 2.6 times the measured."}, "notes": ["BoltzTraP2 interpolated the bands from 775 irreducible k-points. The sums over the Fermi surface are at 300 K, without spin–orbit coupling. The plasma frequency is Drude's, unscreened. All electrons are taken to have one mean free path λ, which isn't calculated. Correlations that make electrons heavier are left out.", "These are the figures of the magnetic order that is given, and can change much with that order.", "The remaining notes are on the crystal's structure and ground state.", "r²SCAN puts the magnetic metals Cr, Fe and Co too low in energy beside many of their compounds, so one that has been made can seem unstable, most of all where that element is among its competing phases.", "r²SCAN can give a metal moments that are too large, or that the real one lacks, and can choose the wrong order."], "values": {"plasma_frequency_eV": 2.29, "rms_fermi_velocity_1e5_m_per_s": 2.68, "resistivity_times_mean_free_path_1e-16_ohm_m2": 27.5, "lowest_plasma_frequency_eV": 2.01, "highest_plasma_frequency_eV": 2.52, "resistivity_times_mean_free_path_along_best_axis_1e-16_ohm_m2": 24.0, "resistivity_times_mean_free_path_along_worst_axis_1e-16_ohm_m2": 34.6}, "structure": {"cell": {"a": 4.15, "b": 3.039, "c": 8.285, "beta": 94.22}, "sites": [["Fe", "1a", 0, 0, 0], ["Fe", "2m", 0.4626, 0, 0.2405], ["Pd", "1c", 0, 0, 0.5], ["Al", "1e", 0.5, 0.5, 0], ["Al", "1h", 0.5, 0.5, 0.5], ["Al", "2n", 0.0295, 0.5, 0.7547]], "relaxed_in": "r²SCAN", "starting_structure": "a calculated one from the Alexandria database"}, "ground_state": {"method": "r²SCAN", "program": "dft", "energy_above_hull_meV_per_atom": 40, "magnetic_order": "antiferromagnetic"}, "notes_on_the_results": {"notes": ["The plasma frequency is 2.52 eV at 5° from a, 2.31 along b and 2.01 at 5° from the normal to the ab plane, with a root mean square of 2.29. On their own k-mesh, these sums have 0.36 states per eV and atom at the Fermi level.", "The resistivity times λ is 24.0 × 10⁻¹⁶ Ω m² at 7° from a, 25.8 along b and 34.6 at 7° from the normal to the ab plane, with a harmonic mean of 27.5.", "The remaining notes are on the crystal's structure and ground state.", "The crystal's relaxation began in space group Pmmm with 8 atoms in the primitive cell, and didn't keep that symmetry."]}, "run_times": {"this_property": ["r²SCAN single point with band energies, 6 runs (16 atoms, 384 k-points, spin-polarised): from 22 s (bands at 105 k-points) to 64 s (bands at 388 k-points) on 16 vCPUs, summing to 4.2 min.", "BoltzTraP2, band interpolation and Boltzmann transport, 3 runs (16 atoms, 14 bands): from 5 s (105 irreducible k-points) to 7 s (775 irreducible k-points) on 4 vCPUs (AMD EPYC), summing to 17 s.", "Together these used 68 vCPU-minutes."]}}